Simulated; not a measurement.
{"formula": "Be2GeSiAs4", "space_group": "I-4", "property": "point defect", "of": {"defect": "Al on Ge's site"}, "method": {"name": "HSE06 supercell at one k-point, with the atoms held where r²SCAN left them after a search in PBEsol, and corrected for its size", "program": "VASP 6.6.1, with our DFT code for the band gap and the permittivities, and pydefect 0.10.1 for the correction", "known_error": "Only two deep acceptors' levels were checked, which were 0.06 and 0.13 eV deeper than measured."}, "notes": ["Charges from +1 to −1 were calculated, in a supercell of 48 atoms whose images lie 10.0 Å apart. There, at one mean-value k-point, away from Γ, VASP relaxed eight defect structures with PBEsol, and then, with r²SCAN, the best at each charge that the defect held. A relaxation stops, often at its first step in the second functional, once it is predicted to gain under 4 meV more in the first or 8 meV in the second, and that gain is counted. One that runs out of steps may have up to 50 meV left. The size correction (after Kumagai and Oba) uses a static permittivity of 11.3 to 11.6 by axis.", "Only the nearest neighbours are listed, so longer bonds may be left out.", "A shallow level's depth isn't the hybrid's own, since the model takes its mass and permittivity from the study in r²SCAN."], "structure": {"cell": {"a": 5.367, "c": 10.745}, "sites": [["Be", "2a", 0, 0, 0], ["Be", "2c", 0, 0.5, 0.25], ["Ge", "2b", 0, 0, 0.5], ["Si", "2d", 0, 0.5, 0.75], ["As", "8g", 0.2274, 0.2441, 0.1273]], "relaxed_in": "r²SCAN", "starting_structure": "a calculated one from the Open Quantum Materials Database"}, "values": {"host_band_gap_eV": 1.26, "stable_charges": [0, -1], "transition_levels": [{"charges": "0/-1", "above_valence_band_eV": 0.04, "below_conduction_band_eV": 1.21, "kind": "shallow acceptor"}]}, "ground_state": {"method": "r²SCAN", "program": "our DFT code", "energy_above_hull_meV_per_atom": 0, "magnetic_order": "none"}, "notes_on_the_results": {"notes": ["VASP then ran HSE06 on two of the defect's structures and on the perfect cell, with the atoms held. Those are the states that were stable in r²SCAN or might become so, and the hybrid hasn't tested any other charge. The valence-band top is the perfect cell's highest level, moved by r²SCAN's step from its k-point to the true top, and the gap of 1.3 eV is HSE06's by our DFT code.", "As the Fermi level rises through the gap, the defect's charge goes from 0 to −1. (0/−1) is shallow: no deeper state of its hole was found, and a hydrogen-like model with a calculated band mass of 0.41 free-electron masses binds it by roughly 0.042 eV. No positive state was found to be stable in the gap.", "Counting from the valence-band top, the study from r²SCAN's energies, in the same gap, has (0/−1) shallow, about 0.042 eV from the valence-band top by a hydrogen-like model.", "At a charge of −1, it has 4 As at 2.42 Å, where Ge had 4 As at 2.43 Å.", "The remaining notes are on the crystal's structure and ground state.", "At its size, the gap in r²SCAN is typically 20 to 40% too narrow, by our tests, and can be under half the real one."]}, "run_times": {"this_property": ["Our DFT code, r²SCAN single point (8 atoms, 75 k-points): 5 s on 4 vCPUs (AMD EPYC).", "Our DFT code, HSE06 single point with band energies (8 atoms, 5×5×5 k-mesh, bands at 2 k-points): 59 s on 16 vCPUs (AMD EPYC).", "Our DFT code, r²SCAN single point with band energies (8 atoms, 128 k-points, bands at 4 k-points): 10 s on 4 vCPUs (AMD EPYC).", "Our DFT code, r²SCAN DFPT Γ-point phonons, permittivity and Born charges with their ground state (8 atoms, 128 k-points, 432-point k-mesh for the density and further k-points of its own for the field's response): 75 s on 16 vCPUs (AMD EPYC).", "pydefect, finite-size charge corrections, 8 runs: 2 s each on 4 vCPUs (AMD EPYC), summing to 16 s.", "Its runs, timed or not, include those on the perfect crystal, and the semilocal search for the defect's structures."]}}